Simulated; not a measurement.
{"formula": "Ba2Cu(BO3)2", "space_group": "C2/m", "property": "refractive index and optical absorption", "method": {"name": "r²SCAN by independent particles, moved to HSE06's gap, without excitons, local fields, phonons or spin–orbit coupling", "program": "dft", "known_error": "We have no test on magnets, and in our tests on 54 other crystals with direct gaps over 1.2 eV, it missed the refractive index measured below the gap by 3% on average."}, "notes": ["The onsets share the error of HSE06's gap. In our tests on nine magnetic oxides of copper, HSE06's gap was always wider than the measured one, by 1.4 eV on average.", "The remaining notes are on the crystal's structure and ground state.", "r²SCAN can choose the wrong magnetic order, or give one to a crystal that really has none."], "caution": "Some of these results are doubtful; see the notes after them.", "values": {"refractive_index_at_long_wavelengths": 1.8, "electronic_permittivity": 3.23, "refractive_index_at_589_nm": 1.84, "refractive_index_at_589_nm_by_polarisation": {"at 27° from a": 1.75, "at 52° from c": 1.77, "along b": 1.99}, "birefringence_at_long_wavelengths": 0.183, "birefringence_at_589_nm": 0.242, "abbe_number": 24, "onset_of_direct_absorption_at_1_per_μm_eV": 3.95, "onset_above_band_gap_eV": 0.08, "onset_of_direct_absorption_at_10_per_μm_eV": 3.95, "direct_absorption_at_589_nm_per_μm": 0, "efficiency_of_an_ideal_solar_cell_0.5_μm_thick_by_direct_absorption_percent": 0.0}, "structure": {"cell": {"a": 10.697, "b": 5.044, "c": 6.171, "beta": 115.6}, "sites": [["Ba", "4i", 0.1944, 0, 0.6961], ["Cu", "2a", 0, 0, 0], ["B", "4i", 0.4817, 0, 0.2233], ["O", "4i", 0.3448, 0, 0.1709], ["O", "8j", 0.0562, 0.2644, 0.255]], "relaxed_in": "r²SCAN", "starting_structure": "a calculated one from the Open Quantum Materials Database"}, "ground_state": {"method": "r²SCAN", "program": "dft", "energy_above_hull_meV_per_atom": 6, "magnetic_order": "antiferromagnetic"}, "notes_on_the_results": {"notes": ["Every transition is moved up by 2.15 eV, which makes the least direct gap 3.95 eV, as in HSE06. The band gap in HSE06 is 3.87 eV, and without phonons nothing is absorbed between the two.", "The transition across r²SCAN's least direct gap is weak: its Kane energy 2|p|²/m is 0.61 eV, as a mean over polarisations. No transition at that point up to 3.0 eV higher has a mean Kane energy of 1 eV. But absorption is strong just above that gap, so the transition across the least direct gap doesn't describe the edge.", "Some polarisation reaches 1 per μm at 3.95 eV, and at 5.31 eV all of them do, a spread of 1.36 eV. The first polarisation lies along b and the last at 12° from a, 90° apart. In between, the strongest absorption falls back to 0.84 per μm, at 4.50 eV.", "Up to 11 eV, the mean ε₂, smoothed by 0.1 eV, has peaks of 0.42 at 4.7 eV, 0.63 at 5.4 eV and 0.85 at 7.0 eV.", "The shift exceeds the gap that it corrects, so the strength of the absorption near the edge is uncertain. Where that absorption is strong, the index is uncertain too, even at long wavelengths. In a magnet one shift for all transitions is crude, and those within an ion's own shell, which colour many such crystals, are missing. Local fields, which are strong in a molecule or a molecular ion, would lower the index most along its bonds, and can halve the birefringence.", "The remaining notes are on the crystal's structure and ground state.", "The crystal lies 6 meV per atom above another structure of this formula, one from the Materials Project in space group Pnma.", "Without a U, the gap in r²SCAN of a compound with moments on an open d shell can be several times too narrow."]}, "run_times": {"this_property": ["HSE06 single point with band energies (22 atoms, 24 k-points, bands at 5 k-points, spin-polarised): 38 s on 16 vCPUs (AMD EPYC).", "r²SCAN single point with independent-particle optics (22 atoms, 140 k-points, 166 bands, k·p interpolation between the k-points, spin-polarised): 1.8 min on 16 vCPUs (AMD EPYC).", "r²SCAN single point with independent-particle optics (22 atoms, 140 k-points, 1 k-point for the optics, 52 empty bands, spin-polarised): 86 s on 16 vCPUs (AMD EPYC).", "Together these used 62 vCPU-minutes."]}}